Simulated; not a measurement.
{"formula": "MgS", "space_group": "P6_3mc", "property": "band gap", "method": {"name": "HSE06, without phonons or spin–orbit coupling, but for the values that name the coupling", "program": "dft"}, "values": {"band_gap_eV": 4.53, "gap_type": "direct", "valence_top_at": "Γ", "conduction_bottom_at": "Γ", "least_direct_gap_eV": 4.53, "band_gap_with_spin_orbit_eV": 4.52}, "structure": {"cell": {"a": 4.029, "c": 6.455}, "sites": [["Mg", "2b", "1/3", "2/3", 0], ["S", "2b", "1/3", "2/3", 0.3806]], "relaxed_in": "r²SCAN", "starting_structure": "a calculated one from the Open Quantum Materials Database"}, "ground_state": {"method": "r²SCAN", "program": "dft", "energy_above_hull_meV_per_atom": 23, "band_gap_eV": 4.15, "magnetic_order": "none"}, "notes_on_the_results": {"notes": ["The gap with spin–orbit coupling is HSE06's, less the 0.01 eV that the coupling takes from the gap in r²SCAN on this structure.", "The remaining notes are on the crystal's structure and ground state.", "The crystal lies 23 meV per atom above another structure of this formula, a measured one (COD 9008672) in space group Fm-3m."], "on_the_method": {"known_error": "In our tests on crystals other than halides to which it gave 4 to 6 eV, HSE06 missed 14 measured band gaps by 0.4 eV on average, nearly always too narrow, and 28 edges of absorption by as much, either way."}}, "run_times": {"this_property": ["HSE06 single point with band energies (4 atoms, 75 k-points, bands at 3 k-points): 9 s on 16 vCPUs (AMD EPYC).", "r²SCAN+SOC single point with band energies (4 atoms, 144 k-points, with a search for the band edges over many further k-points): 7 s on 16 vCPUs (AMD EPYC).", "Together these used 4.3 vCPU-minutes.", "Of these, the runs added for a study of the band edges with spin–orbit coupling (methods run: r²SCAN+SOC) used 1.9 vCPU-minutes.", "A calculation may also rest on runs that weren't added for it."]}}